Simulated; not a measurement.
{"formula": "Y5PTe5", "space_group": "C2/m", "property": "optical response and colour of a metal", "method": {"name": "r²SCAN+rVV10", "program": "dft", "known_error": "In our tests on 21 metals, its reflectance near 633 nm missed the measured one by 4 percentage points in the median, but by 19 to 28 in copper, TiN and AuAl₂, and in an earlier test by 38 in VN."}, "notes": ["The spectrum is that of independent particles, without local fields or spin–orbit coupling. The free electrons' damping isn't calculated, but taken as 0.1 eV. The transitions between bands are smeared by 0.1 eV, and their lifetimes, which would smooth peaks and dips, are left out.", "A reflectance is a flat surface's at normal incidence, and the colour is that of its mirror reflection in daylight. They and ε are means over polarisations. The film is free-standing and has that mean ε, and the sunlight is AM1.5G. The sphere is far smaller than the wavelength, and a value for a range is a mean over photon energy.", "The lowest plasmon is taken as the first energy at which ε₁ rises through zero with an ε₂ under 2, or under 5 if that zero is sharp. The strongest peak of energy loss can lie far higher."], "values": {"unscreened_plasma_energy_of_free_electrons_eV": 3.29, "least_unscreened_plasma_energy_over_polarisations_eV": 2.9, "polarisation_of_plasmon_and_onset": "in the direction in which the crystal conducts best", "lowest_plasmon_eV": 1.3, "interband_onset_eV": null, "width_of_clear_window_above_plasmon_eV": 0.44, "reflectance_percent": {"450 nm": 30, "550 nm": 24, "633 nm": 22, "650 nm": 21}, "permittivity_at_633_nm": {"ε1": 6.1, "ε2": 3.1}, "interband_ε2": {"0.5 eV": 1.9, "0.75 eV": 2.9, "1 eV": 4.5, "1.25 eV": 4.8, "1.5 eV": 2.6, "2 eV": 2.9, "3 eV": 7.3, "5 eV": 8.2}, "colour_CIELAB": {"L*": 56, "a*": -1, "b*": -9, "C*": 9}, "sunlight_absorbed_by_an_opaque_piece_percent": 68, "daylight_through_a_10_nm_film_percent": 66, "width_of_hyperbolic_range_eV": 0.0, "absorption_of_a_small_sphere_in_water_um2_per_um3": {"400 to 700 nm": 7.2, "700 to 1350 nm": 13}, "mean_interband_ε2_from_800_to_2500_nm": 3.7}, "structure": {"cell": {"a": 13.502, "b": 6.052, "c": 8.5, "beta": 108.79}, "sites": [["Y", "2a", 0, 0, 0], ["Y", "4i", 0.3449, 0, 0.1562], ["Y", "4i", 0.3465, 0, 0.6872], ["P", "2b", 0, 0.5, 0], ["Te", "2d", 0, 0.5, 0.5], ["Te", "4i", 0.1627, 0, 0.8221], ["Te", "4i", 0.1714, 0, 0.3367]], "relaxed_in": "r²SCAN+rVV10", "starting_structure": "a calculated one from the Alexandria database"}, "ground_state": {"method": "r²SCAN+rVV10", "program": "dft", "energy_above_hull_meV_per_atom": 30, "magnetic_order": "none"}, "notes_on_the_results": {"notes": ["The free electrons' plasma energy is 3.29 eV (3.7 along b, 3.2 at 35° from c and 2.9 at 16° from a). The plasmon is given for light polarised in the direction in which the crystal conducts best. With the transitions between bands, the lowest plasmon lies at 1.30 eV, where that polarisation's ε₁ rises through zero and ε₂, with the free electrons' part, is 1.4.", "Up to 8 eV, the mean ε₂ of the transitions between bands has local peaks of 6.0 at 1.1 eV and 8.9 at 3.8 eV. For light polarised in the direction in which the crystal conducts best, the ε₂ of the transitions between bands is already over 1 at 0.3 eV, the lowest energy that is looked at, so no onset is given. But it falls under 1 higher up. Counting only energies below 5 eV, it stays there longest from 0.46 eV, and that stretch ends at 1.04 eV. It stays under 1 from the plasmon up to 1.74 eV, which is a clear window of 0.44 eV.", "At 633 nm, depending on the polarisation, the reflectance runs from 20 to 25%, a contrast of 5 points.", "Between 0.5 and 5 eV, a small sphere of it in water absorbs with its most prominent peak at 1.06 eV, where its cross-section for each volume is 23 μm² per μm³ and ε is −3.5 + 2.2i for the polarisation that absorbs most. By 5 eV that cross-section has risen further, to 40. The sphere's plasmon needs ε₁ near −3.5 and a small ε₂.", "From 0.79 eV to 1.42 eV, ε₁ is negative for one polarisation and positive for another, and that is the widest of several such stretches. But to count as hyperbolic it has to be larger in size than ε₂ in both, and no such range is 0.05 eV wide. Within that stretch it comes nearest at 1.00 eV, where ε is −5.1 + 2.1i along b and 6.4 + 8.4i at 6° from a."]}, "run_times": {"this_property": ["r²SCAN+rVV10 single point with independent-particle optics (11 atoms, 200 k-points, 100-point k-mesh for the optics, 186 bands, k·p interpolation between the k-points): 47 s on 16 vCPUs (AMD EPYC)."]}}